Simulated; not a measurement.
{"formula": "LiCuScF6", "space_group": "P4_2nm", "property": "relaxed structure and formation energy", "method": {"name": "r²SCAN", "program": "dft", "known_error": "On oxides and halides in our tests, it missed measured formation enthalpies by 0.07 eV per atom and volumes by 1% on average. Its competing phases and elements may have used any of our builds. Put on one zero, their energies agreed within 0.13 meV per atom in nine of ten, but about one magnetic run in fifty ended in another state."}, "notes": ["A learned potential took the relaxation's first steps, and DFT finished it. No distortion of lower symmetry was looked for, except any that an order of spins or orbitals brings, so the crystal may be unstable against one.", "The hull is built from a list of measured and predicted phases of these elements, in the same method. Most of those were relaxed by a learned potential and then loosely by DFT, which in a few left the potential's cell as it was.", "In our tests the cohesive energies of 22 transition metals missed by 0.4 eV per atom on average, and a compound carries its elements' errors in proportion.", "A label such as F1 counts that element's sites, in the structure's order.", "The formation energy is relative to bcc Li, fcc Cu, hcp Sc (ferromagnetic in r²SCAN, unlike the real metal; the moments lower that metal by about 40 meV per Sc atom) and F₂ molecules.", "Our list of phases has no other structure of this formula, so none was compared.", "Its gap is called direct or indirect in the zone of the magnetic cell, which is twice as large as the crystal's primitive cell and folds its bands.", "r²SCAN can choose the wrong magnetic order, or give one to a crystal that really has none."], "caution": "Some of these results are doubtful; see the notes after them.", "structure": {"cell": {"a": 4.654, "c": 9.497}, "sites": [["Li", "2a", 0, 0, 0], ["Cu", "2a", 0, 0, 0.326], ["Sc", "2a", 0, 0, 0.6582], ["F", "4c", 0.2002, 0.2002, 0.4983], ["F", "4c", 0.1979, 0.1979, 0.1585], ["F", "4c", 0.2092, 0.2092, 0.8218]], "relaxed_in": "r²SCAN", "before_relaxation": {"source": "a calculated one from the Alexandria database", "space_group": "P4_2nm", "cell": {"a": 4.773, "c": 9.46}, "sites": [["Li", "2a", 0, 0, 0], ["Cu", "2a", 0, 0, 0.3294], ["Sc", "2a", 0, 0, 0.6641], ["F", "4c", 0.196, 0.196, 0.4996], ["F", "4c", 0.1985, 0.1985, 0.1651], ["F", "4c", 0.2004, 0.2004, 0.8267]]}}, "values": {"formation_energy_eV_per_atom": -3.183, "energy_above_hull_meV_per_atom": 30, "cohesive_energy_eV_per_atom": 4.82, "band_gap_eV": 1.16, "gap_is_direct": true, "least_direct_gap_eV": 1.16, "density_g_per_cm3": 3.7, "volume_Å3_per_atom": 11.43, "magnetic_order": "antiferromagnetic", "kind_of_order_is_decided_in_this_method": true, "net_moment_μB_per_formula_unit": 0.0, "dimensions_of_bonding": 3, "is_polar": true, "nearest_neighbours_Å": {"Cu–F": 1.91, "Li–F": 1.97, "Sc–F": 1.99}, "neighbours": {"Li": "6 F (2 at 1.97, 2 at 1.99 and 2 at 2.18 Å) [LiF₆ octahedron, uneven bonds, angles 78 to 100°]", "Cu": "6 F (2 at 1.91, 2 at 2.06 and 2 at 2.10 Å) [CuF₆ octahedron, angles 78 to 102°]", "Sc": "6 F (2 at 1.99, 2 at 2.01 and 2 at 2.08 Å) [ScF₆ octahedron, angles 82 to 97°]", "F1": "1 Li at 1.97 Å, 1 Sc at 2.01 Å and 1 Cu at 2.10 Å", "F2": "1 Sc at 1.99 Å, 1 Li at 1.99 Å and 1 Cu at 2.06 Å", "F3": "1 Cu at 1.91 Å, 1 Sc at 2.08 Å and 1 Li at 2.18 Å"}, "shortest_distances_of_other_pairs_Å": {"Li–Cu": 3.1, "Cu–Sc": 3.16, "Li–Sc": 3.25}, "lowest_mixture_of_other_formulas": [{"formula": "LiScF4", "space_group": "I4_1/a", "share_of_atoms": 0.667, "formation_energy_eV_per_atom": -3.904, "structure_is_from": "the Materials Project"}, {"formula": "CuF2", "space_group": "P2_1/c", "share_of_atoms": 0.333, "formation_energy_eV_per_atom": -1.833, "structure_is_from": "the Materials Project"}], "energy_above_that_mixture_meV_per_atom": 30}, "notes_on_the_results": {"notes": ["Through its 6 F, Li shares edges with 1 Cu and 1 Sc, and corners with 4 Cu and 4 Sc. Through its 6 F, Cu shares edges with 1 Li and 1 Sc, and corners with 4 Li and 4 Sc. Through its 6 F, Sc shares edges with 1 Li and 1 Cu, and corners with 4 Li and 4 Cu.", "Without a U, the gap in r²SCAN of a compound with moments on an open d shell can be several times too narrow."]}, "run_times": {"relaxation_and_ground_state": ["The learned potential PET-MAD, first guess at the structure, which DFT may not use (18 atoms): 13 s on 4 vCPUs (Intel Xeon).", "r²SCAN single point, 11 runs: from 11 s (18 atoms, 36 k-points, light settings) to 62 s (18 atoms, 192 k-points, spin-polarised) on 4 vCPUs (Intel Xeon), summing to 5.8 min.", "r²SCAN single point, 4 runs (spin-polarised): from 11 s (36 atoms, 3×3×3 k-mesh, light settings) to 85 s (36 atoms, 96 k-points) on 16 vCPUs (Intel Xeon), summing to 2.4 min.", "r²SCAN relaxation (18 atoms, 100 k-points, spin-polarised, 7 steps): 24 s on 16 vCPUs (Intel Xeon).", "r²SCAN single point with band energies, 2 runs (36 atoms, 96 k-points, spin-polarised): 2.3 min (bands at 71 k-points) and 2.8 min (bands at 62 k-points) on 16 vCPUs (Intel Xeon).", "Together these used 2.5 vCPU-hours."]}}